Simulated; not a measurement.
{"formula": "Ti2MoIr", "space_group": "P4/mmm", "property": "electric field gradients and quadrupole couplings", "method": {"name": "r²SCAN", "program": "dft", "known_error": "These runs use's own PAW data, which differ from the ground state's."}, "notes": ["The gradients are for atoms at rest. Vzz is the tensor's principal value of largest size. A coupling is the size of eQVzz/h, for the isotope's tabulated quadrupole moment Q (Stone, IAEA, INDC(NDS)-0833, 2021).", "Spin–orbit coupling is left out, which can move the gradients at and beside Ir. In our tests it moved some heavy elements' by next to nothing, and Bi's in Bi₂Se₃ by over half."], "caution": "Some of these results are doubtful; see the notes after them.", "values": {"sites": {"Ti": {"Vzz_1e21_V_per_m2": -0.49, "asymmetry": 0.33, "isotope": "49Ti", "quadrupole_coupling_size_MHz": 2.93, "highest_NQR_line_MHz": 0.621}, "Mo": {"Vzz_1e21_V_per_m2": -5.2, "asymmetry": 0.0, "isotope": "95Mo", "quadrupole_coupling_size_MHz": 2.77, "highest_NQR_line_MHz": 0.83}, "Ir": {"Vzz_1e21_V_per_m2": 24.4, "asymmetry": 0.0, "Vzz_axis": "along c", "isotope": "191Ir", "quadrupole_coupling_size_MHz": 482, "highest_NQR_line_MHz": 241}}}, "structure": {"cell": {"a": 4.423, "c": 3.083}, "sites": [["Ti", "2e", 0, 0.5, 0.5], ["Mo", "1a", 0, 0, 0], ["Ir", "1c", 0.5, 0.5, 0]], "relaxed_in": "r²SCAN", "starting_structure": "a calculated one from the Open Quantum Materials Database"}, "ground_state": {"method": "r²SCAN", "program": "dft", "energy_above_hull_meV_per_atom": 15, "magnetic_order": "none"}, "notes_on_the_results": {"notes": ["By Löwdin's projections in the DFT code, Ir's d orbitals hold 7.95 electrons, and dxy + dx²−y² − (dxz + dyz)/2 − dz² is +0.05, with z along the axis of Vzz. These counts move charge from anions to cations, so they compare only between sites with like neighbours, and to about 0.03 electron. A positive imbalance makes Vzz more positive, but uneven p orbitals, which aren't counted, often outweigh it.", "The gradient at Ir is less sure than the known error says.", "At Ti and Mo, a coarser mesh of k-points may change the gradient by up to a quarter, or by 0.04 × 10²¹ V/m² where it is small.", "The remaining notes are on the crystal's structure and ground state.", "The crystal lies 15 meV per atom above another structure of this formula, one from the Materials Project in space group Fm-3m."]}, "run_times": {"this_property": ["r²SCAN single point with electric field gradients (4 atoms, 16,200 k-points): 55 s on 4 vCPUs (Intel Xeon).", "r²SCAN single point with electric field gradients on a coarser k-mesh as a check (4 atoms, 6,422 k-points): 58 s on 4 vCPUs (Intel Xeon).", "r²SCAN single point (4 atoms, 3,388 k-points): 18 s on 4 vCPUs (AMD EPYC).", "Together these used 8.7 vCPU-minutes."]}}